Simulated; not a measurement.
{"formula": "Na2SnSiO4(CO3)", "space_group": "P2_1/m", "property": "effective masses", "method": {"name": "r²SCAN without spin–orbit coupling or phonons, as the bare bands' conductivity masses, averaged over each edge's carriers at 300 K", "program": "The DFT code and BoltzTraP2 26.3.1", "known_error": "We have no test on bands as narrow as its holes', whose masses depend strongly on the functional, and whose real carriers often hop as small polarons, while in our tests the electrons' masses of 12 semiconductors were 8% off HSE06's."}, "notes": ["A carrier's mass is the harmonic mean over directions.", "The distance to the next band is the least at one k-point, among the states within 0.1 eV of the edge.", "A density-of-states mass gives the effective density of states at 300 K, and can lie under the conductivity mass where a band isn't parabolic.", "Values are capped at 50 mₑ. A heavier mass is only rough, and the interpolation's noise can make it far too light.", "The remaining notes are on the crystal's structure and ground state.", "The gap in r²SCAN is typically 20 to 30% too narrow, by our tests."], "values": {"electron_mass_mₑ": 0.61, "electron_masses_by_direction_mₑ": {"along b": 0.49, "at 6° from the normal to the bc plane": 0.58, "at 6° from c": 0.85}, "electron_density_of_states_mass_mₑ": 0.61, "effective_density_of_conduction_states_at_300_K_per_cm3": 1.2e+19, "conduction_bottom_at": "Γ", "distance_to_the_next_conduction_band_eV": 1.13, "hole_mass_mₑ": 44, "hole_masses_by_direction_mₑ": {"at 13° from the normal to the bc plane": 30, "along b": 48, "at 13° from c": "over 50"}, "hole_density_of_states_mass_mₑ": 23, "effective_density_of_valence_states_at_300_K_per_cm3": 2.7e+21, "valence_top_at": "Γ", "distance_to_the_next_valence_band_eV": 0.0}, "structure": {"cell": {"a": 5.246, "b": 6.63, "c": 9.069, "beta": 91.2}, "sites": [["Na", "4f", 0.2392, 0.0081, 0.2757], ["Sn", "2e", 0.2068, 0.25, 0.8597], ["Si", "2e", 0.7121, 0.25, 0.0753], ["C", "2e", 0.2754, 0.25, 0.5776], ["O", "2e", 0.049, 0.25, 0.6336], ["O", "2e", 0.3188, 0.25, 0.4437], ["O", "2e", 0.3987, 0.25, 0.0549], ["O", "2e", 0.4617, 0.25, 0.6789], ["O", "2e", 0.8333, 0.25, 0.9109], ["O", "4f", 0.1957, 0.5527, 0.8332]], "relaxed_in": "r²SCAN", "starting_structure": "a calculated one from the Materials Project"}, "ground_state": {"method": "r²SCAN", "program": "dft", "energy_above_hull_meV_per_atom": 26, "magnetic_order": "none"}, "notes_on_the_results": {"notes": ["Holes, whose edge lies at Γ: 29.7 mₑ at 13° from the normal to the bc plane, 47.9 along b and 76 at 13° from c, with a harmonic mean of 44.4. Their density-of-states mass, with all bands and valleys, is 22.9 mₑ. At the edge's own wavevector, the next band lies 0.07 eV lower. Among the states within 0.1 eV of the edge, that vertical distance falls to zero."]}, "run_times": {"this_property": ["r²SCAN single point with band energies, 5 runs (24 atoms, 36 k-points): from 9 s (bands at 57 k-points) to 30 s (bands at 320 k-points) on 16 vCPUs, summing to 81 s.", "BoltzTraP2, band interpolation and Boltzmann transport (24 atoms, 5 bands, 474 irreducible k-points): 5 s on 4 vCPUs (AMD EPYC).", "Together these used 22 vCPU-minutes."]}}